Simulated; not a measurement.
{"formula": "MgSnSb2", "space_group": "I-42d", "property": "point defect", "of": {"defect": "interstitial Sn"}, "method": {"name": "r²SCAN+rVV10 supercell at one k-point, searched from several starting structures in PBEsol, corrected for its size, and set against HSE06's band edges", "program": "VASP 6.6.1, with our DFT code for the band edges and the permittivity, and pydefect 0.10.1 for the correction", "known_error": "This sort of defect wasn't checked systematically, but donors' levels deeper than 0.1 eV were 0.4 eV from measured ones on average, and anion vacancies' 0.6 eV; formation energies were 0.5 eV off for Schottky and Frenkel pairs, nearly all in halides, and a like calculation of neutral oxygen vacancies was 0.8 eV off."}, "notes": ["Charges from +4 to 0 were calculated, in a supercell of 48 atoms whose images lie 12.2 Å apart. There, at one mean-value k-point, away from Γ, VASP relaxed 21 defect structures with PBEsol, and then, with r²SCAN+rVV10, the best at each charge that the defect held. A relaxation stops, often at its first step in the second functional, once it is predicted to gain under 4 meV more in the first or 8 meV in the second, and that gain is counted. One that runs out of steps may have up to 50 meV left. The size correction (after Kumagai and Oba) uses a static permittivity of 13.3 to 14.1 by axis.", "The remaining notes are on the crystal's structure and ground state.", "Without spin–orbit coupling, a narrow gap in r²SCAN+rVV10 of a compound of Sb, Te, Hg or Tl can be too wide as well as too narrow.", "With spin–orbit coupling a gap in r²SCAN+rVV10 is usually too narrow, so it needn't be nearer the real one than the gap without."], "caution": "Some of these results are doubtful; see the notes after them.", "structure": {"cell": {"a": 6.538, "c": 12.842}, "sites": [["Mg", "4a", 0, 0, 0], ["Sn", "4b", 0, 0, 0.5], ["Sb", "8d", 0.249, 0.25, 0.125]], "relaxed_in": "r²SCAN+rVV10", "starting_structure": "a calculated one, made by putting other elements into a structure from the Materials Project or the Crystallography Open Database and relaxing it with the learned potential PET-OMat"}, "values": {"host_band_gap_eV": 1.02, "stable_charges": [2, 1, 0], "further_charges_may_be_stable": true, "transition_levels": [{"charges": "+2/+1", "above_valence_band_eV": 0.5, "below_conduction_band_eV": 0.53}, {"charges": "+1/0", "above_valence_band_eV": 0.65, "below_conduction_band_eV": 0.37}], "formation_energy_with_fermi_level_at_valence_band_top_eV": {"+2": 0.87, "+1": 1.37, "0": 2.02}, "formation_energy_with_fermi_level_in_mid_gap_eV": 1.88, "growth_for_these_energies": {"favours_the_defect": "most", "chemical_potentials_from_elements_at_0_K_eV": {"Sn": -0.03}, "in_equilibrium_with": ["the phases into which the crystal would decompose, in its place", "elemental Sb", "solid SnSb (structure by analogy)"]}, "unpaired_electrons": {"+2": 0, "+1": 1, "0": 0}, "capture_of_a_carrier": {"charge_before": 2, "captures": "electron", "zero_phonon_line_eV": 0.53, "relaxation_energy_eV": 0.2, "mean_phonon_energy_meV": null, "huang_rhys_factor": null, "classical_barrier_to_nonradiative_capture_eV": null, "emission_peak_if_radiative_eV": 0.33, "emission_width_at_300_K_eV": 0.24}}, "ground_state": {"method": "r²SCAN+rVV10", "program": "our DFT code", "energy_above_hull_meV_per_atom": 22, "magnetic_order": "none"}, "notes_on_the_results": {"notes": ["Aligned by the mean electrostatic potential, HSE06's valence-band top lies 0.16 eV below r²SCAN+rVV10's, and its conduction-band bottom 0.08 eV above r²SCAN+rVV10's, whose gap is 0.78 eV with the supercell's settings. These values leave out spin–orbit coupling, which narrows the ground state's gap by 0.18 eV. Unless it is said below, a deep level stays put while those edges move, so its depth changes by that edge's shift.", "At a charge of +2, it has 2 Mg at 3.03 Å, 2 Sn at 3.18 Å and 6 Sb at 3.17 to 3.28 Å. At a charge of +1, with one unpaired electron and 69% of the atoms' spin on three Sn and two Sb, it has 2 Mg at 2.99 to 3.04 Å, 6 Sb at 3.01 to 3.33 Å and 2 Sn at 3.27 Å. At a charge of 0, it has 6 Sb at 2.92 to 3.41 Å, 2 Mg at 2.95 to 3.02 Å and 2 Sn at 3.37 Å, and 2 Sn atoms have moved 0.6 to 0.8 Å away from it.", "These energies put the crystal 22 meV per atom above its competing phases of other formulas, which is within the functional's error, so it is taken as level with them, which narrows the chemical potentials' range or fixes them. From its element at 0 K, whatever else that would form, it costs 0.03 eV less.", "At a charge of +2 the defect can capture an electron from the conduction-band bottom, which frees 0.53 eV. The atoms then rearrange, by 70.2 amu^½ Å in mass-weighted distance, and give 0.20 eV to phonons, so the emission peaks at 0.33 eV. Of that relaxation, 0.02 eV is the correction for the cell's size, mostly for the ions' polarisation beyond it. The motion and its forces are only those within the cell. An atom moves by 1.5 Å or more, so that distance is too long if a like site lies nearer. By the forces that set off that motion, the phonons' mean energy is 10 meV, and so the Huang–Rhys factor is 21. That makes the band 0.10 eV wide at half its height in the cold, and 0.24 eV at 300 K. The two states' parabolas cross 0.13 eV up, which is the classical barrier to capture without light. Any error in HSE06's gap passes into these energies. One pair of parabolas doesn't describe so long a move, so the phonons' energy, the Huang–Rhys factor and the barrier can't be trusted. In our tests in GaN, this method's emission peaks were 0.15 to 0.9 eV too low.", "No run was made at a negative charge, since the search stops where PBEsol shows no level of the defect's own for more electrons, so such a state isn't ruled out.", "These numbers aren't settled, and are only for information. With the Fermi level at the valence-band top, the formation energy came out at 3.11 eV at a charge of +4.", "The charge +1 is stable by only 0.08 eV, which is within this method's error, so it may not be stable at all. Each charge's spin was chosen at a k-point that splits degenerate levels, and in PBEsol unless another came close there, so a higher one may be the true one. Only its likeliest places were calculated, so a lower one may have been missed. Only the nearest neighbours are listed, so longer bonds may be left out."]}, "run_times": {"this_property": ["Our DFT code, r²SCAN single point, 2 runs (8 atoms): 6 s (32 k-points) and 10 s (147 k-points) on 4 vCPUs.", "Our DFT code, r²SCAN single point with band energies, 3 runs (8 atoms, 75 k-points): from 5 s (bands at 4 k-points) to 23 s (bands at 61 k-points) on 4 vCPUs, summing to 37 s.", "Our DFT code, HSE06 single point with band energies (8 atoms, 75 k-points, bands at 2 k-points): 45 s on 16 vCPUs (AMD EPYC).", "Our DFT code, r²SCAN DFPT Γ-point phonons, permittivity and Born charges with their ground state (8 atoms, 75 k-points, further k-points of its own for the field's response): 1.9 min on 4 vCPUs (AMD EPYC 9R45).", "pydefect, finite-size charge corrections, 19 runs: 2 to 3 s each on 4 vCPUs (AMD EPYC), summing to 42 s.", "Its runs, timed or not, include those on the perfect crystal, and any on an element, but not those behind its hull of competing phases."]}}